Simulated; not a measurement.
{"formula": "LaIrAl5", "space_group": "P4/mmm", "property": "plasma frequency and Fermi velocity", "method": {"name": "r²SCAN", "program": "The DFT code and BoltzTraP2 26.3.1", "known_error": "In our tests on 28 metals, its plasma frequencies missed the measured ones by 13% in the median and were mostly too high, most of all in the magnets Fe and FeSn, at 1.7 and 2.6 times the measured."}, "notes": ["BoltzTraP2 interpolated the bands from 360 irreducible k-points. The sums over the Fermi surface are at 300 K, without spin–orbit coupling. The plasma frequency is Drude's, unscreened. All electrons are taken to have one mean free path λ, which isn't calculated. Correlations that make electrons heavier are left out."], "values": {"plasma_frequency_eV": 4.6, "rms_fermi_velocity_1e5_m_per_s": 8.11, "resistivity_times_mean_free_path_1e-16_ohm_m2": 19.4, "lowest_plasma_frequency_eV": 2.91, "highest_plasma_frequency_eV": 5.24, "resistivity_times_mean_free_path_along_best_axis_1e-16_ohm_m2": 15.0, "resistivity_times_mean_free_path_along_worst_axis_1e-16_ohm_m2": 45.9}, "structure": {"cell": {"a": 4.365, "c": 7.111}, "sites": [["La", "1a", 0, 0, 0], ["Ir", "1b", 0, 0, 0.5], ["Al", "1c", 0.5, 0.5, 0], ["Al", "4i", 0, 0.5, 0.3132]], "relaxed_in": "r²SCAN", "starting_structure": "a calculated one from the Alexandria database"}, "ground_state": {"method": "r²SCAN", "program": "dft", "energy_above_hull_meV_per_atom": 73, "magnetic_order": "none"}, "notes_on_the_results": {"notes": ["The plasma frequency is 5.24 eV in the ab plane and 2.91 along c, with a root mean square of 4.60. On their own k-mesh, these sums have 0.24 states per eV and atom at the Fermi level.", "The resistivity times λ is 15.0 × 10⁻¹⁶ Ω m² in the ab plane and 45.9 along c, with a harmonic mean of 19.4."]}, "run_times": {"this_property": ["r²SCAN single point with band energies, 2 runs (7 atoms, 384 k-points): 9 s (bands at 65 k-points) and 10 s (bands at 147 k-points) on 4 vCPUs (AMD EPYC).", "r²SCAN single point with band energies, 3 runs (7 atoms, 384 k-points): from 6 s (bands at 360 k-points) to 10 s (bands at 320 k-points) on 16 vCPUs (AMD EPYC), summing to 24 s.", "BoltzTraP2, band interpolation and Boltzmann transport, 3 runs (7 atoms, 4 bands): from 6 s (360 irreducible k-points) to 9 s (147 irreducible k-points) on 4 vCPUs (Intel Xeon), summing to 23 s.", "Together these used 9.2 vCPU-minutes."]}}